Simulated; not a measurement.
{"formula": "SrRuSi3", "space_group": "I4mm", "property": "Bader charges", "method": {"name": "r²SCAN, with Bader's analysis of the density", "program": "our DFT code", "known_error": "In our tests on over 100 crystals, our DFT code's and VASP's mean charges of an element differed by 0.01 e in the median, and by about 0.3 e at most, in perchlorates, where our DFT code's match a calculation with all the electrons."}, "notes": ["Sites are numbered by element in the order of the structure's list, and are given only where an element's atoms differ by 0.05 e or more.", "A Bader charge is not an oxidation state: in a salt it's usually smaller, and in an alloy it also counts how the atoms share the space.", "Our own script averages the atoms' charges, and gives any maximum of the density on a bond between two like atoms of a non-metal or metalloid to those atoms.", "Electrons between the atoms, as in an electride, count as an atom's unless the density has a maximum there."], "values": {"mean_charges_e": {"Sr": 1.34, "Ru": -1.28, "Si": -0.02}, "charges_of_unlike_sites_e": {"Si1": -0.43, "Si2": 0.18}, "mean_basin_volumes_Å3": {"Sr": 16.8, "Ru": 22.0, "Si": 17.3}}, "structure": {"cell": {"a": 4.235, "c": 10.124}, "sites": [["Sr", "2a", 0, 0, 0], ["Ru", "2a", 0, 0, 0.3497], ["Si", "2a", 0, 0, 0.5904], ["Si", "4b", 0, 0.5, 0.2413]], "relaxed_in": "r²SCAN", "starting_structure": "a calculated one from the Alexandria database"}, "ground_state": {"method": "r²SCAN", "program": "our DFT code", "energy_above_hull_meV_per_atom": 105, "magnetic_order": "none"}, "run_times": {"this_property": ["Our DFT code, r²SCAN single point with Bader charges (5 atoms, 972 k-points): 13 s on 4 vCPUs (AMD EPYC)."]}}